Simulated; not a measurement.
{"formula": "La3AgSn2", "space_group": "Pnma", "property": "relaxed structure and formation energy", "method": {"name": "r²SCAN", "program": "dft", "known_error": "On alloys and other crystals with few anions or none in our tests, it missed measured formation enthalpies by 0.05 eV per atom and volumes by 1.5% on average. Its competing phases and elements may have used any of our builds. Put on one zero, their energies agreed within 0.13 meV per atom in nine of ten, but about one magnetic run in fifty ended in another state."}, "notes": ["A learned potential took the relaxation's first steps, and DFT finished it. No distortion of lower symmetry was looked for, except any that an order of spins or orbitals brings, so the crystal may be unstable against one.", "The values with spin–orbit coupling rest on a further run, with no atom moved and the spins started along c. All the others leave it out.", "The hull is built from a list of measured and predicted phases of these elements, in the same method. Most of those were relaxed by a learned potential and then loosely by DFT, which in a few left the potential's cell as it was.", "In our tests the cohesive energies of 22 transition metals missed by 0.4 eV per atom on average, and a compound carries its elements' errors in proportion.", "The states at the Fermi level are averaged over about 0.1 eV.", "A label such as La1 counts that element's sites, in the structure's order.", "The formation energy is relative to double hcp La, fcc Ag and grey Sn.", "Our list of phases has no other structure of this formula, so none was compared.", "r²SCAN puts grey tin, the reference for Sn, about 0.1 eV per atom too far below white tin, the metal (against the real difference in Mehl et al., arXiv:2010.07168). So a metal's formation energy can be about 0.1 eV too high for each Sn atom, as our fit to measured intermetallics also finds, with a wide scatter. That changes its energy above the hull only where elemental Sn is a competing phase.", "r²SCAN can give a metal moments that are too large, or that the real one lacks, and can choose the wrong order."], "values": {"formation_energy_eV_per_atom": -0.758, "energy_above_hull_meV_per_atom": 25, "cohesive_energy_eV_per_atom": 4.29, "band_gap_eV": 0.0, "states_at_fermi_level_per_eV_per_atom": 0.41, "unenhanced_sommerfeld_coefficient_mJ_per_K2_per_mol_of_atoms": 0.96, "density_g_per_cm3": 6.69, "volume_Å3_per_atom": 31.52, "magnetic_order": "ferromagnetic", "kind_of_order_is_decided_in_this_method": true, "net_moment_μB_per_formula_unit": 1.9, "formation_energy_with_spin_orbit_eV_per_atom": -0.762, "band_gap_with_spin_orbit_eV": 0.0, "states_at_fermi_level_with_spin_orbit_per_eV_per_atom": 0.42, "dimensions_of_bonding": 3, "is_polar": false, "nearest_neighbours_Å": {"Ag–Sn": 2.85, "La–Ag": 3.25, "La–Sn": 3.33}, "neighbours": {"La1": "1 Ag at 3.28 Å, 5 Sn (2 at 3.33, 2 at 3.39 and 1 at 3.48 Å) and 5 La (2 at 4.10, 2 at 4.20 and 1 at 4.22 Å)", "La2": "2 Ag at 3.25 Å, 5 Sn (4 at 3.34 to 3.49 and 1 at 3.94 Å) and 5 La (1 at 3.82, 2 at 3.95 and 2 at 4.20 Å)", "La3": "5 Sn (2 at 3.34, 1 at 3.40 and 2 at 3.41 Å), 3 Ag (2 at 3.34 and 1 at 3.39 Å) and 4 La (1 at 3.82, 2 at 3.95 and 1 at 4.22 Å)", "Ag": "3 Sn (2 at 2.85 and 1 at 2.86 Å) and 6 La at 3.25 to 3.39 Å", "Sn1": "1 Ag at 2.86 Å and 8 La (7 at 3.33 to 3.48 and 1 at 3.94 Å)", "Sn2": "2 Ag at 2.85 Å (112° apart) and 7 La at 3.34 to 3.49 Å"}, "lowest_mixture_of_other_formulas": [{"formula": "La4Sn3", "space_group": "I-43d", "share_of_atoms": 0.7, "formation_energy_eV_per_atom": -0.931, "structure_is_by_analogy": true}, {"formula": "LaAg2", "space_group": "Imma", "share_of_atoms": 0.2, "formation_energy_eV_per_atom": -0.3, "structure_is_from": "the Materials Project"}, {"formula": "LaAgSn", "space_group": "P6_3mc", "share_of_atoms": 0.1, "formation_energy_eV_per_atom": -0.722, "structure_is_by_analogy": true}], "energy_above_that_mixture_meV_per_atom": 25}, "structure": {"cell": {"a": 12.904, "b": 4.713, "c": 12.439}, "sites": [["La", "4c", 0.0487, 0.25, 0.1252], ["La", "4c", 0.2128, 0.25, 0.806], ["La", "4c", 0.371, 0.25, 0.066], ["Ag", "4c", 0.1273, 0.25, 0.3757], ["Sn", "4c", 0.3104, 0.25, 0.5057], ["Sn", "4c", 0.4833, 0.25, 0.8183]], "relaxed_in": "r²SCAN", "before_relaxation": {"source": "a calculated one from the Alexandria database", "space_group": "Pnma", "cell": {"a": 12.907, "b": 4.748, "c": 12.265}, "sites": [["La", "4c", 0.0472, 0.25, 0.127], ["La", "4c", 0.2177, 0.25, 0.8046], ["La", "4c", 0.368, 0.25, 0.0656], ["Ag", "4c", 0.1252, 0.25, 0.3781], ["Sn", "4c", 0.3135, 0.25, 0.508], ["Sn", "4c", 0.489, 0.25, 0.8172]]}}, "run_times": {"relaxation_and_ground_state": ["The learned potential PET-MAD, first guess at the structure, which DFT may not use (24 atoms): 19 s on 4 vCPUs (AMD EPYC).", "r²SCAN single point, 20 runs: from 18 s (24 atoms, 40 k-points, light settings) to 20 min (48 atoms, 24 k-points, spin-polarised, light settings) on 4 vCPUs, summing to 90 min.", "r²SCAN single point, 17 runs (spin-polarised): from 13 s (24 atoms, 40 k-points, light settings) to 6.2 min (48 atoms, 24 k-points, light settings) on 16 vCPUs, summing to 40 min.", "r²SCAN relaxation, 2 runs (24 atoms, 72 k-points, spin-polarised, 6 steps): 1.8 to 2.2 min each on 16 vCPUs.", "r²SCAN single point with band energies (24 atoms, 126 k-points, bands at 81 k-points, spin-polarised): 7 s on one H100 GPU.", "r²SCAN single point with density of states (24 atoms, 32 k-points, 256-point k-mesh for the density of states, spin-polarised): 38 s on 16 vCPUs (AMD EPYC).", "r²SCAN+SOC single point with density of states (24 atoms, 32 k-points, 256-point k-mesh for the density of states): 7.4 min on 16 vCPUs (Intel Xeon).", "Together these used 20 vCPU-hours and 7 s of an H100."]}}